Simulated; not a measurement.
{"formula": "ScVO2(SeO3)2", "space_group": "P2_1/c", "property": "point defect", "of": {"defect": "interstitial O"}, "method": {"name": "HSE06 supercell at one k-point, with the atoms held where r²SCAN left them after a search in PBEsol, and corrected for its size", "program": "VASP 6.6.1, with our DFT code for the band gap and the permittivities, and pydefect 0.10.1 for the correction"}, "notes": ["Charges from 0 to −2 were calculated, in a supercell of 96 atoms whose images lie 9.2 Å apart. There, at one mean-value k-point, away from Γ, VASP relaxed nine defect structures with PBEsol, and then, with r²SCAN, the best at each charge that the defect held. A relaxation stops, often at its first step in the second functional, once it is predicted to gain under 4 meV more in the first or 8 meV in the second, and that gain is counted. One that runs out of steps may have up to 50 meV left. The size correction (after Kumagai and Oba) uses a static permittivity of 7.0 to 10.4 by axis.", "Only its likeliest places were calculated, so a lower one may have been missed. Only the nearest neighbours are listed, so longer bonds may be left out.", "In such a compound of V, HSE06's gap may be too wide as well as too narrow, and the levels' depths err with it.", "The remaining notes are on the crystal's structure and ground state.", "A real form can lie above another if it is made at high pressure or temperature. DFT can also misrank two forms, as r²SCAN puts rutile above anatase, and hcp Co above bcc.", "In our tests on thirteen oxides of pentavalent V, the gap in r²SCAN was from 13% narrower than the measured one to 30% wider, and more often wider."], "caution": "The crystal's structure or ground state is in some doubt; see the notes after the results.", "structure": {"cell": {"a": 6.621, "b": 15.919, "c": 6.683, "beta": 92.87}, "sites": [["Sc", "4e", 0.0584, 0.1983, 0.3555], ["V", "4e", 0.3314, 0.0166, 0.3152], ["Se", "4e", 0.0417, 0.1049, 0.851], ["Se", "4e", 0.4338, 0.684, 0.9731], ["O", "4e", 0.0247, 0.1766, 0.0361], ["O", "4e", 0.07, 0.1818, 0.6776], ["O", "4e", 0.1205, 0.0688, 0.3676], ["O", "4e", 0.2088, 0.5809, 0.6926], ["O", "4e", 0.2511, 0.6836, 0.1374], ["O", "4e", 0.37, 0.2177, 0.3828], ["O", "4e", 0.4242, 0.0618, 0.1301], ["O", "4e", 0.4956, 0.5723, 0.9694]], "relaxed_in": "r²SCAN", "starting_structure": "a measured one from the Crystallography Open Database"}, "values": {"host_band_gap_eV": 3.96, "stable_charges": [0, -2], "further_charges_may_be_stable": true, "transition_levels": [{"charges": "0/-2", "above_valence_band_eV": 3.08, "below_conduction_band_eV": 0.87}]}, "ground_state": {"method": "r²SCAN", "program": "our DFT code", "energy_above_hull_meV_per_atom": 7, "magnetic_order": "none"}, "notes_on_the_results": {"notes": ["VASP then ran HSE06 on four of the defect's structures and on the perfect cell, with the atoms held. Those are the states that were stable in r²SCAN or might become so, and the hybrid hasn't tested any other charge. The valence-band top is the perfect cell's highest level, moved by r²SCAN's step from its k-point to the true top, and the gap of 4.0 eV is HSE06's by our DFT code.", "As the Fermi level rises through the gap, the defect's charge goes from 0 to −2. (0/−2) lies 3.08 eV above the valence-band top and 0.87 eV below the conduction-band bottom. It takes more than one electron at once (negative U), and there the charge −1 lies 0.86 eV higher. No positive state was found to be stable in the gap.", "Counting from the valence-band top, the study from r²SCAN's energies, in the same gap, has (0/−2) at 2.86 eV.", "At a charge of −2, it has 1 V at 1.89 Å and 2 Se at 1.92 to 2.23 Å. At a charge of 0, it has 1 Se at 1.60 Å.", "No run was made at a positive charge, since the search stops where PBEsol shows no level of the defect's own for more holes, so such a state isn't ruled out.", "The remaining notes are on the crystal's structure and ground state.", "The crystal lies 7 meV per atom above another structure of this formula, a measured one (COD 4336278) in space group P2_1/c too but with its atoms arranged differently."], "on_the_method": {"known_error": "This sort of defect wasn't checked systematically, but donors' levels deeper than 0.1 eV were 0.3 eV from measured ones on average, and anion vacancies' 0.5 eV."}}, "run_times": {"this_property": ["Our DFT code, r²SCAN single point (48 atoms, 16 k-points): 14 s on 16 vCPUs (AMD EPYC).", "Our DFT code, HSE06 single point with band energies (48 atoms, 16 k-points, bands at 1 k-point): 7.8 min on 32 vCPUs (AMD EPYC).", "Our DFT code, r²SCAN single point with band energies (48 atoms, 30 k-points, bands at 4 k-points): 20 s on 16 vCPUs (AMD EPYC).", "Our DFT code, r²SCAN DFPT Γ-point phonons, permittivity and Born charges with their ground state (48 atoms, 24 k-points, further k-points of its own for the field's response): 5.2 min on 16 vCPUs (AMD EPYC).", "pydefect, finite-size charge corrections, 18 runs: 2 to 14 s each on 4 vCPUs, summing to 81 s.", "Its runs, timed or not, include those on the perfect crystal, and the semilocal search for the defect's structures."]}}